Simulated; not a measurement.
{"title": "A matched pair for the selective deposition of HfO₂: Hf(NMe₂)₄, with CF₃COOH as the inhibitor, on W(110) and on HfO₂", "precursor": "Hf(NMe₂)₄ [tetrakis(dimethylamido)hafnium]", "inhibitor": "CF₃COOH [trifluoroacetic acid]", "co-reactant": "H₂O [water]", "series": ["Selective deposition: Hf(NMe₂)₄ [tetrakis(dimethylamido)hafnium], after each inhibitor, on two surfaces. The first is bare W(110), and the second is amorphous HfO₂ with 6.7 OH per nm²"], "method": "Plane-wave PAW DFT, on periodic slabs. Learned potentials quenched any glass and proposed the poses and paths, and r²SCAN+rVV10 refined the lowest, so it gives the structures, bond lengths and charges. The other functionals' energies are single points on those structures, with hybrids only where the slab has a gap. A lower pose or path may exist, and only a few sorts of first reaction were searched. On a layer those were up to three sorts at what is left of the surface, and one attack on the inhibitor.", "known_errors": "Such calculations failed our test of whether they predict a measured selectivity. A kinetic rule, which we fixed beforehand, turned their energies into a call of growth on one surface, on the other, or with no selectivity. It was right for 22 of 50 published cases (44%), where always saying “no selectivity” is right for 25. Of the 25 selective cases it got 6 and had 3 backwards, and it called 9 of the other 25 selective. Where all the functionals agreed it was right for 19 of 38. On 24 further cases it got 11, as does that same guess. This tests the slabs, the energies and that rule together, and says nothing of any one energy's accuracy. The simpler comparisons of rates that are given here weren't tested themselves, and neither they nor the methods' agreement should be read as a forecast of whether or where a film grows. Each surface is one small, ideal patch, which is taken to stay as it is. A rate is that of the most reactive site that was found, however scarce, so a face with few such sites can seem as reactive as one with many. Steps, grain boundaries, dirt, later reactions, the precursor's decomposition in the gas and the growth of nuclei are left out, so a ratio of first steps' rates isn't a film's selectivity. This method's transition states missed our check against measurements: r²SCAN+rVV10 put 18 of 19, mostly of small molecules on silicon and metals, lower against the gas than experiments do, and was off by 0.38 eV on average (76% of their mean size, or 3.7 decades in a rate at 250 °C), and rev-vdW-DF2 by 0.30 eV (59%). A second check judged r²SCAN+rVV10's mean errors by pass marks that we fixed beforehand. Its measurements are mostly of small molecules, and its desorptions mostly of weakly bound ones, near 200 K. The 55 free-energy barriers to desorption from metals were 22% off, mostly too high, which passes, but is no better than guessing one value for all (rev-vdW-DF2 was 30% off, mostly too low, and misses). Without Au and Ag r²SCAN+rVV10's error is 32%, which would miss. The 31 on bare oxides and graphite were 18% off, which passes (rev-vdW-DF2 was 29% off, and misses). The 20 prefactors of desorption were 1.5 decades off, mostly too high, which only just passes, but is no better than guessing one value for all. The 16 free-energy barriers to a first reaction on metals were 26% off, mostly too low, which misses (rev-vdW-DF2 was 26% off, mostly too low, and misses). The 14 free-energy barriers to a layer's decomposition on metals were 51% off, mostly too high, which misses, and is no better than guessing one value for all (rev-vdW-DF2 was 50% off, and misses). The worst was four times too high, in a perfect layer that left its fragments no free site, and 3 more layers gave no value. The 10 chances that a precursor reacts at a collision were 4.2 decades off, too high in 8, which misses, and is no better than guessing one value for all (rev-vdW-DF2 was 4.0 decades off, too high in 8, and misses). About half of those references are our estimates from the dose that saturates a face, whereas the calculation is for its best site. The 12 chances that H₂ or CH₄ reacts at a collision with a metal were 1.6 decades off, too high in 12, which passes (rev-vdW-DF2 was 1.0 decades off, too high in 10, and passes). The 43 full layers' densities were 27% off, which misses. On metals the outcome was right for 42 of 43 molecules that react on heating, and 18 of 27 that leave whole, which misses. Another 5 of its slowest cases hadn't ended. No rate was checked for a precursor of Mo, Ru or Hf, on a native oxide, or for any precursor on a layer.", "definitions": "Energies are electronic ones, in eV, with no zero-point term. A binding energy, a top and a reaction energy count from the surface and the molecule apart, and are negative where they lie lower. A reaction's top is its highest saddle, or what stands in for one, and its products may lie higher still. Its barrier is that top above the whole molecule's bound state, as it's given. No barrier was searched between that state and the gas or a path's start, so the desorption barrier is taken as the binding's size. A reaction's values are those of the site where its path was followed, and its product may lie lower at another. A table of the fastest reaction's rates takes each method's own fastest at each temperature. But on a layer each reaction's way in from the gas was followed too, and gives the top where it's the harder step. A layer's loss counts from the intact layer, with any co-reactant apart. It's that of one of the better-held molecules, so a weaker one may go sooner, and the last ones later. A method that has no value for it is given r²SCAN+rVV10's in the fates. Those and the uptakes are a freshly dosed layer's, before any co-reactant. A star marks what is bound to the surface, and ·H a molecule or ligand that has taken up a hydrogen.", "rates": {"about": "Rates are by transition-state theory, from each named method's energies on r²SCAN+rVV10's structures, with a value for each temperature. The spread is the range of the methods' logarithms. rev-vdW-DF2 and optB88-vdW are close kin, so their agreement shows little. Gases are ideal, with their translation, rigid rotation, symmetry number and spin. Calculated vibrations are r²SCAN+rVV10's harmonic ones, of the whole molecule and of the surface's light atoms that it engages. A small imaginary one counts as real, and any under 50 cm⁻¹ is raised to that. Estimated vibrations come from a rule of ours, which turns a gas's rigid motions into soft vibrations and is fitted to calculated ones, so their prefactors are only typical ones. On 919 calculated states, most of them outside that fit, it misses the free energy's thermal part by 12% on average (about 13-fold in a rate at 280 °C), and by far more with bulky ligands, so it's shifted to match a like calculated state where there is one. For a bulky precursor that is bonded or reacting on an insulator's layer, that shift instead comes from fits of ours to how tightly its structure is held, made on about 4,000 calculated states. With each face left out in turn, they miss those states' thermal part by 5% on average (about threefold in a rate at 250 °C). They're less sure in the most crowded states, and at a top that is no saddle. On a conductor's layer the same fits are used, and are less sure, since they were made on insulators. They're corrected there by half of their mean miss on the clean face, for that precursor or else for others. Every site is taken to cover 0.2 nm², to match the calculated one, to ignore its neighbours and to trap each molecule that strikes it while it's empty. Desorption follows from that by detailed balance. “At once” marks a constant over kT/h, about 10¹³ s⁻¹, where this theory fails and no spread is given. A reaction's rate is how fast an unreacted site is converted for good, if that were its only reaction. A product can fall back until its by-product leaves, or until a further step uses it up, which is assumed to take a second. Only the time that a site spends unreacted is counted, so a rate can exceed that step's. A reaction with no barrier, whose product lies below the bound molecule, is taken straight from the gas, with no wait as that molecule, so its rate is an upper limit. A layer's group that leaves as a molecule counts as lost only once it's in the gas. An H atom that splits off an arriving molecule on a metal is assumed not to return. The rate includes the wait for a molecule, so it can't exceed the collisions, and methods that all reach that limit may still differ on the barrier. Tunnelling, other conformers and a weakly bound molecule's free gliding are left out, so the spread isn't the whole error. These are single steps on an ideal face, and not rates of growth.", "celsius": [150, 250, 350], "pressures_Pa": {"precursor": 10, "inhibitor": 100, "co-reactant": 100}}, "surfaces": {"W(110)": {"is": "bare W(110)", "work_function_eV": {"r²SCAN+rVV10": 4.99}}, "HfO₂": {"is": "amorphous HfO₂ with 6.7 OH per nm²", "note": "This is one patch of 1.2 nm² of one glass, whose sites differ from each other and from other patches'.", "slab's_band_edges_from_the_vacuum_eV": {"r²SCAN+rVV10": {"highest_filled": -5.69, "lowest_empty": -1.4}, "HSE06-D3(BJ)": {"highest_filled": -6.39, "lowest_empty": -1.07}}}}, "precursor_on_the_clean_surfaces": {"W(110)": {"cell": "1.13 nm², 64 atoms before the gas, 3×3 k-points and 510 eV", "whole_molecule": {"held_by": "3 bonds between its Hf and the face's W and 3 bonds between its N and the face's W", "shortest_distances_Å": {"its Hf to the face's W": 2.97, "its N to the face's W": 2.3}, "its_most_stretched_bond": "Hf–N, by 7%", "bader_charge_of_the_bound_molecule_e": -0.37, "binding_energy_eV": {"r²SCAN+rVV10": -4.02, "rev-vdW-DF2": -3.41, "optB88-vdW": -3.36, "spread": "0.66 eV (16%)"}, "vibrations": "calculated", "desorption": {"log10_rate_constant_per_second": {"r²SCAN+rVV10": [-23.7, -14.6, -8.5], "rev-vdW-DF2": [-16.6, -8.8, -3.6], "optB88-vdW": [-15.9, -8.3, -3.2], "spread": [7.8, 6.3]}}}, "fastest_reaction_by_r²SCAN+rVV10_at_250_C": {"equation": "Hf(NMe₂)₄ → C₈H₂₃HfN₄* + H*, by C–H scission", "sort": "scission of one of its C–H bonds", "lengths_at_its_top_Å": {"C–H, parting": 1.48}, "bader_charge_of_the_gas's_atoms_at_its_end_e": -1.24, "reaction_energy_eV": {"r²SCAN+rVV10": -4.89, "rev-vdW-DF2": -4.13, "optB88-vdW": -3.96, "spread": "0.93 eV (19%)"}, "vibrations": "calculated"}, "other_reactions": [{"equation": "Hf(NMe₂)₄ → Hf(NMe₂)₃* + NMe₂*", "doubts": ["Some of these results are doubtful; see the notes after them."], "r²SCAN+rVV10": {"reaction_energy_eV": -4.24}, "notes_on_the_results": {"doubts": ["At 250 °C its product mostly falls back.", "One of its bonds parts where no saddle was located, so its saddle is that of another stage."]}}]}, "HfO₂": {"cell": "1.19 nm², 105 atoms before the gas, 1×1 k-points and 540 eV", "doubts": ["Some of these results are doubtful; see the notes after them."], "whole_molecule": {"held_by": "1 bond between its Hf and the face's O, 1 bond between its N and the face's Hf and 1 hydrogen bond between its N and the face's H", "shortest_distances_Å": {"its Hf to the face's O": 2.13, "its N to the face's Hf": 2.33, "its N to the face's H": 1.88}, "its_most_stretched_bond": "Hf–N, by 11%", "bader_charge_of_the_bound_molecule_e": 0.07, "binding_energy_eV": {"r²SCAN+rVV10": -2.19, "rev-vdW-DF2": -1.83, "optB88-vdW": -2.14, "HSE06-D3(BJ)": -2.18, "ωB97M-V": -2.24, "spread": "0.41 eV (19%)"}, "vibrations": "calculated", "desorption": {"log10_rate_constant_per_second": {"r²SCAN+rVV10": [-2.5, 2.2, 5.5], "rev-vdW-DF2": [1.7, 5.7, 8.3], "optB88-vdW": [-1.9, 2.7, 5.9], "HSE06-D3(BJ)": [-2.4, 2.3, 5.5], "ωB97M-V": [-3.2, 1.7, 5.0], "spread": [4.9, 4.0, 3.3]}}}, "fastest_reaction_by_r²SCAN+rVV10_at_250_C": {"equation": "O–H* + Hf(NMe₂)₄ → O–Hf(NMe₂)₃* + HNMe₂", "doubts": ["Some of these results are doubtful; see the notes after them."], "sort": "exchange of its NMe₂ with the face's O–H", "lengths_at_its_top_Å": {"O–H, parting": 1.1, "H–N, forming": 1.5, "Hf–O, forming": 2.56}, "desorption_barrier_of_the_by_product_eV": {"r²SCAN+rVV10": 1.08, "rev-vdW-DF2": 0.94, "optB88-vdW": 1.08, "HSE06-D3(BJ)": 0.92, "ωB97M-V": 1.17, "spread": "0.25 eV (23%)"}, "vibrations": "calculated and estimated", "notes_on_the_results": {"doubts": ["Another proposed path, which might be lower, came to nothing in DFT."]}}, "other_reactions": [{"equation": "Hf(NMe₂)₄ → HfC₈H₂₄N₄(H)*, with what it took from the face in brackets", "no_result": "DFT followed it, but its top, its product or its rate was unsound, so its values are left out. As calculated it wasn't clearly faster than those that are given, though it might be."}, {"equation": "Hf(NMe₂)₄ → Hf(NMe₂)₃* + NMe₂*", "no_result": "DFT followed it, but its top, its product or its rate was unsound, so its values are left out. As calculated it wasn't clearly faster than those that are given, though it might be."}], "notes_on_the_results": {"doubts": ["The face has rearranged under the bound molecule, in that 1 of its Hf–O bonds parted. The binding includes that, and no barrier to it was searched for."]}}}, "inhibitor_on_the_clean_surfaces": {"W(110)": {"cell": "1.13 nm², 64 atoms before the gas, 3×3 k-points and 570 eV", "whole_molecule": {"held_by": "1 bond between its C and the face's W and 3 bonds between its O and the face's W", "shortest_distances_Å": {"its C to the face's W": 2.2, "its O to the face's W": 2.13}, "its_most_stretched_bond": "C–O, by 20%", "bader_charge_of_the_bound_molecule_e": -1.18, "binding_energy_eV": {"r²SCAN+rVV10": -2.51, "rev-vdW-DF2": -2.15, "optB88-vdW": -2.2, "spread": "0.36 eV (14%)"}, "vibrations": "calculated", "desorption": {"log10_prefactor_per_second_at_250_C": 18.7, "log10_rate_constant_per_second": {"r²SCAN+rVV10": [-10.6, -5.0, -1.2], "rev-vdW-DF2": [-6.4, -1.6, 1.7], "optB88-vdW": [-6.9, -2.0, 1.3], "spread": [4.2, 3.4, 2.9]}}}, "fastest_reaction_by_r²SCAN+rVV10_at_250_C": {"equation": "CF₃COOH → C₂OF₃* + O* + H*, in which further bonds part too", "doubts": ["Some of these results are doubtful; see the notes after them."], "sort": "scission of its O–H bond", "lengths_at_its_top_Å": {"O–H, parting": 1.25}, "bader_charge_of_the_gas's_atoms_at_its_end_e": -3.13, "reaction_energy_eV": {"r²SCAN+rVV10": -5.44, "rev-vdW-DF2": -4.83, "optB88-vdW": -4.83, "spread": "0.61 eV (11%)"}, "vibrations": "calculated", "log10_prefactor_per_second_at_250_C": 13.3, "notes_on_the_results": {"doubts": ["Bonds other than its own changed too, and the energies include that.", "Its reaction energy is that of a lower form of the product, to which no way was calculated."]}}}, "HfO₂": {"cell": "1.19 nm², 105 atoms before the gas, 1×1 k-points and 570 eV", "whole_molecule": {"held_by": "1 bond between its O and the face's Hf and 1 hydrogen bond between its H and the face's O", "shortest_distances_Å": {"its O to the face's Hf": 2.6, "its H to the face's O": 1.41}, "its_most_stretched_bond": "O–H, by 11%", "bader_charge_of_the_bound_molecule_e": -0.1, "binding_energy_eV": {"r²SCAN+rVV10": -1.22, "rev-vdW-DF2": -1.0, "optB88-vdW": -1.17, "HSE06-D3(BJ)": -1.09, "ωB97M-V": -1.16, "spread": "0.22 eV (18%)"}, "vibrations": "calculated", "desorption": {"log10_prefactor_per_second_at_250_C": 18.2, "log10_rate_constant_per_second": {"r²SCAN+rVV10": [4.2, 6.9, 8.7], "rev-vdW-DF2": [6.9, 9.1, 10.5], "optB88-vdW": [4.8, 7.4, 9.1], "HSE06-D3(BJ)": [5.8, 8.2, 9.8], "ωB97M-V": [4.9, 7.5, 9.2], "spread": [2.7, 2.2, 1.8]}}}, "fastest_reaction_by_r²SCAN+rVV10_at_250_C": {"equation": "OH* + CF₃COOH → O₂CCF₃* + H₂O", "doubts": ["Some of these results are doubtful; see the notes after them."], "sort": "condensation of its O–H with the face's O–H group", "reaction_energy_with_the_by_product_in_the_gas_eV": {"r²SCAN+rVV10": -0.92, "rev-vdW-DF2": -0.78, "optB88-vdW": -0.88, "HSE06-D3(BJ)": -0.88, "ωB97M-V": -0.93, "spread": "0.15 eV (16%)"}, "desorption_barrier_of_the_by_product_eV": {"r²SCAN+rVV10": 0.76, "rev-vdW-DF2": 0.61, "optB88-vdW": 0.7, "HSE06-D3(BJ)": 0.69, "ωB97M-V": 0.7, "spread": "0.15 eV (20%)"}, "vibrations": "calculated and estimated", "notes_on_the_results": {"doubts": ["No barrier was found on the path to its product, so its rate is an upper limit."]}}, "other_reactions": [{"equation": "CF₃COOH → O₂CCF₃* + H*", "r²SCAN+rVV10": {"reaction_energy_eV": -1.82}, "notes_on_the_results": {"doubts": ["No barrier was found.", "At 250 °C its product mostly falls back."]}}]}}, "inhibitor_layers": {"W(110)": {"form": "a layer of C₂OF₃ and O from CF₃COOH, held by C–W and O–W bonds (CF₃COOH → C₂OF₃* + O* + ½ H₂)", "doubts": ["Some of these results are doubtful; see the notes after them."], "molecules_in_the_cell": 5, "molecules_per_nm2": 3.4, "height_Å": 3.8, "bonds_to_the_face_of_its_largest_fragment": {"O–W": {"for_each_molecule": 2.0, "mean_Å": 2.1}, "C–W": {"for_each_molecule": 3.0, "mean_Å": 2.27}}, "share_of_the_face_hidden_from_above": 0.82, "widest_opening_from_above_Å": 2.6, "widest_opening_with_one_missing_Å": 2.7, "energy_of_adding_the_first_eV": {"r²SCAN+rVV10": -4.53, "rev-vdW-DF2": -4.06, "optB88-vdW": -4.12, "spread": "0.47 eV (10%)"}, "loss_by_heat": {"equation": "C₂F₃O* → CF₃* + CO*", "doubts": ["An acid's layer on a metal may also decompose by C–O or C–F scission, which wasn't searched, and so may go far sooner than this.", "Some of these results are doubtful; see the notes after them."], "reaction_energy_eV": {"r²SCAN+rVV10": 1.11, "rev-vdW-DF2": 1.15, "optB88-vdW": 1.1, "spread": "0.05 eV (5%)"}, "vibrations": "calculated and estimated", "log10_rate_of_crossing_its_top_per_molecule_per_second": {"r²SCAN+rVV10": [-9.1, -4.8, -1.9], "rev-vdW-DF2": [-7.9, -3.9, -1.1], "optB88-vdW": [-8.0, -4.0, -1.2], "spread": [1.2, 0.9, 0.8]}, "notes_on_the_results": {"doubts": ["By r²SCAN+rVV10 at 250 °C its product mostly falls back, so its rate of crossing is an upper limit on its decomposing by this path.", "In C₂F₃O* → CF₃* + CO* nothing was followed to the gas. Its products lie where the path ended, which may be far above their lowest places. So the molecule may decompose nearly as fast as it crosses that top."]}}, "loss_by_H₂O": {"equation": "C₂F₃O* + H₂O → C₂HF₃O + OH*", "doubts": ["Some of these results are doubtful; see the notes after them."], "note": "In r²SCAN+rVV10 its top is crossed far faster than this, and the rate is set by the escape of what leaves.", "reaction_energy_with_the_by_product_adsorbed_eV": {"r²SCAN+rVV10": -0.74, "rev-vdW-DF2": -0.54, "optB88-vdW": -0.58, "spread": "0.20 eV (27%)"}, "reaction_energy_with_the_by_product_in_the_gas_eV": {"r²SCAN+rVV10": 0.87, "rev-vdW-DF2": 0.65, "optB88-vdW": 0.63, "spread": "0.24 eV (28%)"}, "the_same_with_the_product_settled_to_a_lower_form_which_the_rates_do_not_use_eV": {"r²SCAN+rVV10": 0.79, "rev-vdW-DF2": 0.54, "optB88-vdW": 0.52, "spread": "0.27 eV (34%)"}, "vibrations": "calculated", "notes_on_the_results": {"doubts": ["The layer is crowded, in that its weakest molecule gains 0.9 eV less than a lone one in r²SCAN+rVV10. Any one molecule's loss can relieve that, so a fast loss may only thin the layer."]}}, "notes_on_the_results": {"doubts": ["A lone molecule's first product reacted further as DFT relaxed it, and the layer is of what it became. In a crowded layer that might not happen."]}}, "HfO₂": {"form": "a layer of C₂O₂F₃ from CF₃COOH, held by O–Hf bonds, in place of some of the face's OH (CF₃COOH + OH* → C₂O₂F₃* + H₂O)", "molecules_in_the_cell": 5, "molecules_per_nm2": 4.2, "height_Å": 2.5, "bonds_to_the_face": {"O–Hf": {"for_each_molecule": 2.4, "mean_Å": 2.32}, "C–Hf": {"for_each_molecule": 0.2, "mean_Å": 2.66}}, "share_of_the_face_hidden_from_above": 0.78, "widest_opening_from_above_Å": 2.4, "widest_opening_with_one_missing_Å": 3.4, "face's_protons_left_in_the_cell": {"O–H": 3}, "energy_of_adding_the_first_eV": {"r²SCAN+rVV10": -0.93, "rev-vdW-DF2": -0.79, "optB88-vdW": -0.88, "HSE06-D3(BJ)": -0.88, "ωB97M-V": -0.93, "spread": "0.14 eV (15%)"}, "loss_by_heat": {"equation": "C₂F₃O₂* + H* → CF₃COOH", "doubts": ["Some of these results are doubtful; see the notes after them."], "reaction_energy_with_the_by_product_in_the_gas_eV": {"r²SCAN+rVV10": 1.73, "rev-vdW-DF2": 1.4, "optB88-vdW": 1.63, "HSE06-D3(BJ)": 1.5, "ωB97M-V": 1.59, "spread": "0.33 eV (19%)"}, "vibrations": "calculated", "log10_rate_per_molecule_per_second": {"r²SCAN+rVV10": [-7.1, -3.3, -0.7], "rev-vdW-DF2": [-4.8, -1.5, 0.8], "optB88-vdW": [-5.0, -1.6, 0.7], "HSE06-D3(BJ)": [-6.3, -2.6, -0.2], "ωB97M-V": [-7.0, -3.2, -0.7], "spread": [2.3, 1.8, 1.5]}, "notes_on_the_results": {"doubts": ["The layer is crowded, in that its weakest molecule gains 0.7 eV less than a lone one in r²SCAN+rVV10. Any one molecule's loss can relieve that, so a fast loss may only thin the layer."]}}, "loss_by_H₂O": {"equation": "C₂F₃O₂* + H₂O → CF₃COOH + OH*", "doubts": ["Some of these results are doubtful; see the notes after them."], "reaction_energy_with_the_by_product_in_the_gas_eV": {"r²SCAN+rVV10": 1.21, "rev-vdW-DF2": 0.92, "optB88-vdW": 1.06, "HSE06-D3(BJ)": 1.04, "ωB97M-V": 1.2, "spread": "0.29 eV (24%)"}, "vibrations": "calculated", "notes_on_the_results": {"doubts": ["A stretch of its way has no located saddle, and a higher one may lie there.", "The energy of C₂F₃O₂* + H₂O → CF₃COOH + OH* with its by-product in the gas is that of the settled product, which is taken to form as that leaves. No barrier to its settling was searched for, so the rate is an upper limit.", "The layer is crowded, in that its weakest molecule gains 0.7 eV less than a lone one in r²SCAN+rVV10. Any one molecule's loss can relieve that, so a fast loss may only thin the layer."]}}}}, "precursor_on_a_full_layer": {"W(110)": {"cell": "1.48 nm², with 119 atoms in the slab and its layer, 2×2 k-points and a cutoff of 570 eV", "doubts": ["Some of these results are doubtful; see the notes after them."], "not_searched": ["No further reaction was searched, since in the learned potential the precursor reacts freely with the face itself."], "whole_molecule": {"held_by": "the charge that it has traded with the surface, with no bond or hydrogen bond, going by distances", "shortest_distances_Å": {"its H to the face's W": 2.32}, "height_of_its_Hf_above_the_undisturbed_layer's_highest_heavy_atom_Å": 1.8, "bader_charge_of_the_bound_molecule_e": 0.49, "binding_energy_eV": {"r²SCAN+rVV10": -1.31, "rev-vdW-DF2": -1.1, "optB88-vdW": -1.49, "spread": "0.39 eV (30%)"}, "vibrations": "estimated", "desorption": {"log10_prefactor_per_second_at_250_C": 19.1, "log10_rate_constant_per_second": {"r²SCAN+rVV10": [4.8, 7.5, 9.4], "rev-vdW-DF2": [7.3, 9.6, 11.1], "optB88-vdW": [2.7, 5.9, 8.0], "spread": [4.6, 3.7, 3.1]}}}, "other_reactions": [{"equation": "Hf(NMe₂)₄ → its products* (C–H parted)", "doubts": ["Some of these results are doubtful; see the notes after them."], "notes_on_the_results": {"doubts": ["No barrier was found.", "At 250 °C its product mostly falls back.", "That nothing hinders its way from the gas is the learned potential's finding alone.", "Its product has a HfC₈H₂₃N₄ with no bond to the face or the layer. Whether that would stay wasn't calculated."]}}], "notes_on_the_results": {"doubts": ["The bound precursor is partly or wholly an ion, with no bond to the face or the layer. Such ions repel, so this binding holds only for about one to a cell, and doesn't show that they would fill the sites. No hybrid checked that transfer of charge, which semilocal functionals tend to overstate."]}}}, "precursor_on_a_layer_with_one_molecule_missing": {"W(110)": {"cell": "1.48 nm², with 112 atoms in the slab and its layer, 2×2 k-points and a cutoff of 570 eV", "doubts": ["Some of these results are doubtful; see the notes after them."], "not_searched": ["No further reaction was searched, since in the learned potential the precursor reacts freely with the face itself."], "whole_molecule": {"held_by": "the charge that it has traded with the surface, with no bond or hydrogen bond, going by distances", "shortest_distances_Å": {"its H to the face's W": 2.2}, "height_of_its_Hf_above_the_undisturbed_layer's_highest_heavy_atom_Å": 1.0, "bader_charge_of_the_bound_molecule_e": 0.45, "binding_energy_eV": {"r²SCAN+rVV10": -1.46, "rev-vdW-DF2": -1.27, "optB88-vdW": -1.67, "spread": "0.40 eV (27%)"}, "vibrations": "estimated", "desorption": {"log10_prefactor_per_second_at_250_C": 19.1, "log10_rate_constant_per_second": {"r²SCAN+rVV10": [3.1, 6.2, 8.2], "rev-vdW-DF2": [8.0, 9.7], "optB88-vdW": [0.5, 4.1, 6.5]}}}, "fastest_reaction_by_r²SCAN+rVV10_at_250_C": {"equation": "Hf(NMe₂)₄ → C₈H₂₃HfN₄* + H*, by C–H scission", "doubts": ["Some of these results are doubtful; see the notes after them."], "sort": "scission of one of its C–H bonds", "lengths_at_its_top_Å": {"C–H, parting": 1.46}, "vibrations": "estimated", "log10_prefactor_per_second_at_250_C": 11.1, "notes_on_the_results": {"doubts": ["By r²SCAN+rVV10 at 250 °C its H could return within a second, so its rate holds only if that H is carried off.", "Its product has a HfC₈H₂₃N₄ with no bond to the face or the layer. Whether that would stay wasn't calculated."]}}, "notes_on_the_results": {"doubts": ["The bound precursor is partly or wholly an ion, with no bond to the face or the layer. Such ions repel, so this binding holds only for about one to a cell, and doesn't show that they would fill the sites. No hybrid checked that transfer of charge, which semilocal functionals tend to overstate."]}}}, "comparison": {"about": "These are calculated steps on ideal slabs, and no forecast of whether or where a film grows, even where the methods agree. A rule that we built on such steps called 22 of 50 published cases of selective deposition rightly (44%), where always saying “no selectivity” gets 25. What follows comes from the same states as the rates above. The precursor's uptake is how often an empty site gains it for at least a second. Where the bound molecule stays that long, every collision is assumed to count, less any that a calculated saddle before that state turns back. Otherwise it's the collisions times the chance of its likeliest reaction that leaves its central atom there. It has a range where a product can fall back or carry that atom off, or where the whole molecule, if it ignored its neighbours, would fill most sites but leaves within a second, as the further step that uses that state up takes a second or no time. Where r²SCAN+rVV10 has a by-product leave within that second, its calculated exit is the further step, and gives no range. By our own criterion the inhibitor stays where a lone molecule takes the layer's form within 100 s at 100 Pa, and then can't return to the gas within a second. A form that loses an H to a metal, or an acidic one to a bare metallic nitride's N or a metal's adsorbed O (whose hop to the metal is assumed), stays instead unless it's over 0.2 eV uphill in free energy, with that H adsorbed or gone as H₂ at 0.1 Pa, and always where we lack the H's energy. The layer is then taken to be complete, unless heat removes one of its molecules, or takes one over the top of a scission on a metal (other than a β hydrogen's), within a second, which may only thin it, and the precursor then has no rate. Nor has it where a form that wouldn't last crosses such a top, or loses one of two fragments other than H, sooner than it returns to the gas. Otherwise, where no form stays the surface is taken to be clean, though a few molecules may still break there, and where only another form does, whose layer wasn't calculated, the precursor has no rate. A layer is full by our own cut-off on what a further molecule gains, and a missing molecule's site is as it was before the inhibitor came. Further bonds, cross-links and reactions of a molecule's leftover ligands are left out, and only a few sorts of loss were searched. A form that has given off a by-product is assumed not to return, though on a hydroxylated oxide it might, by taking a neighbouring OH's proton.", "the_inhibitor's_fate": {"W(110)": {"note": "These leave out a possible way of decomposing, which wasn't searched.", "r²SCAN+rVV10": ["stays as fragments", "stays as fragments", "stays as fragments"], "rev-vdW-DF2": ["stays as fragments", "stays as fragments", "stays as fragments"], "optB88-vdW": ["stays as fragments", "stays as fragments", "stays as fragments"]}, "HfO₂": {"rev-vdW-DF2": ["stays", "stays", "thins or decomposes"], "optB88-vdW": ["stays", "stays", "thins or decomposes"], "ωB97M-V": ["stays", "stays", "stays"]}}, "log10_of_the_precursor's_uptake_on_W(110)_over_that_on_HfO₂": {"without the inhibitor": {"r²SCAN+rVV10": [0.0, 0.0, 0.0], "rev-vdW-DF2": [0.0, 0.0, 0.2], "optB88-vdW": [0.0, 0.0, 0.0], "spread": [0.0, 0.0, 0.2]}}, "at_250_C": {"the inhibitor": "By r²SCAN+rVV10, on W(110) the inhibitor stays as fragments, and on HfO₂ it stays. On W(110) H₂O removes a better-held molecule of the layer in about 10^1 s (C₂F₃O* + H₂O → C₂HF₃O + OH*, +0.9 eV), which may only thin it, as it's crowded. What that leaves can differ from the calculated gap. On W(110) the layer is of what a lone molecule went on to become (CF₃COOH → C₂OF₃* + O* + ½ H₂) after scission of its O–H bond, which might not happen in a crowd. On W(110) one more molecule would still lower the free energy, by about 1.7 eV, so a real layer is probably denser, and may block better. On W(110) the layer may decompose far sooner than calculated, by a scission that wasn't searched. The film's own surface is like HfO₂, so in this model further doses of the inhibitor would fare on the film as they do there.", "without the inhibitor": "By r²SCAN+rVV10, on W(110) the precursor binds by 4.0 eV and stays, and is assumed to be taken up at every collision, which is an upper limit, as any barrier on its way in is left out. On HfO₂ the precursor is taken up by reacting (O–H* + Hf(NMe₂)₄ → O–Hf(NMe₂)₃* + HNMe₂), at about 10^4 s⁻¹. Its calculated uptake is within tenfold on the two by all 3 methods. It's over 1 s⁻¹ on both by all 3 methods."}}, "run_times": {"about": "Measured hours of all the calculations that this pair draws on, most of which other records share. A card is a GPU.", "programs": ["dft", "dft", "PET-MAD-S 1.6.0", "dft-python", "simple-dftd3 1.7"], "r²SCAN+rVV10": {"core_hours": 1499.12}, "rev-vdW-DF2": {"core_hours": 157.63}, "optB88-vdW": {"core_hours": 181.7}, "HSE06-D3(BJ)": {"core_hours": 114.71, "card_hours": 0.17}, "ωB97M-V": {"core_hours": 274.62, "card_hours": 0.39}, "searches, and other runs": {"core_hours": 623.87, "card_hours": 0.37}}}